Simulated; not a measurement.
{"material": "amorphous Ni₄₈Zr₂₇P₂₅", "nominal_atomic_percent": {"Ni": 48.0, "P": 25.0, "Zr": 27.0}, "how_its_cells_were_made": "The learned potential PET-MAD-S 1.6 cooled 6 melts of about 100 atoms (starting temperature 2000 to 2300 K) at 22 to 25 K/ps, with its pressure corrected to DFT's, to 45% of their starting temperature, and then to 300 K in a few ps. VASP, in r²SCAN at one k-point, without spin, then relaxed each glass's atoms and volume at 0 K. So fast a quench leaves more disorder than a real glass has, and the composition may really crystallise or unmix.", "cell": "Number 1 of 6. One cell's values scatter about the glass's.", "atoms_in_the_cell": {"Ni": 46, "P": 24, "Zr": 26}, "structure": {"method": "A learned potential's quench, relaxed in r²SCAN by VASP.", "cubic_cell_side_angstrom": 11.052, "positions_angstrom": {"Ni": [[6.52, 6.23, 9.14], [0.55, 1.52, 7.59], [9.61, 4.04, 7.77], [9.19, 1.15, 4.53], [1.09, 9.22, 8.07], [6.03, 7.94, 4.19], [5.5, 0.94, 2.99], [6.19, 2.85, 1.5], [0.26, 8.74, 3.81], [3.88, 4.78, 2.56], [6.83, 3.77, 10.08], [4.7, 0.74, 5.47], [7.04, 1.41, 6.03], [0.83, 7.71, 6.01], [10.98, 10.8, 9.16], [8.29, 3.66, 2.72], [4.46, 9.36, 5.48], [3.17, 6.49, 6.85], [1.69, 5.03, 10.39], [1.09, 8.75, 10.51], [0.41, 0.1, 0.43], [8.13, 6.14, 7.14], [5.39, 10.26, 8.97], [2.47, 4.56, 4.52], [4.64, 2.92, 10.49], [2.39, 10.6, 9.98], [3.19, 8.2, 8.93], [9.92, 8.44, 9.64], [10.46, 3.83, 0.52], [7.82, 2.27, 8.18], [7.68, 8.45, 6.13], [4.71, 5.75, 4.8], [6.96, 5.79, 3.19], [7.73, 9.06, 2.45], [2.16, 9.8, 4.89], [5.7, 5.12, 6.91], [10.54, 2.7, 2.95], [1.29, 4.15, 7.86], [9.86, 8.16, 7.13], [0.17, 6.61, 0.26], [2.07, 1.17, 5.47], [3.53, 4.19, 6.63], [2.09, 2.51, 3.28], [9.66, 5.81, 2.07], [10.27, 5.67, 6.01], [4.53, 10.04, 0.17]], "P": [[4.75, 6.84, 2.76], [0.51, 7.07, 2.45], [9.4, 1.66, 6.76], [1.35, 5.5, 6.1], [10.92, 4.35, 9.49], [3.36, 0.74, 3.82], [9.91, 4.68, 3.9], [4.94, 7.58, 10.08], [9.19, 10.58, 10.54], [7.17, 2.08, 3.82], [2.53, 2.43, 7.19], [6.25, 10.47, 1.58], [2.76, 8.55, 6.7], [3.39, 4.35, 0.47], [9.49, 10.06, 3.62], [6.82, 6.31, 5.37], [7.36, 4.38, 8.14], [7.92, 7.06, 1.56], [2.26, 9.81, 1.03], [8.13, 7.85, 8.47], [8.26, 3.26, 0.57], [0.77, 2.09, 1.28], [4.16, 0.84, 9.83], [5.81, 10.63, 6.91]], "Zr": [[6.73, 1.08, 10.49], [9.13, 7.35, 4.37], [8.03, 3.89, 5.54], [10.1, 8.83, 1.25], [2.95, 7.19, 0.69], [4.1, 9.5, 2.83], [0.79, 0.16, 3.09], [1.24, 4.65, 2.17], [6.98, 10.35, 4.54], [5.86, 5.51, 0.7], [3.99, 5.26, 9.03], [5.5, 7.93, 7.34], [7.15, 8.76, 10.7], [10.78, 10.41, 6.09], [8.92, 5.84, 10.3], [3.05, 10.95, 7.54], [0.78, 6.77, 8.56], [3.51, 1.48, 1.31], [8.18, 10.49, 8.04], [4.74, 3.13, 4.46], [8.65, 0.82, 1.83], [9.77, 1.97, 9.7], [1.9, 2.36, 9.87], [2.5, 7.11, 4.15], [0.29, 3.06, 5.41], [5.2, 2.37, 7.78]]}}, "density": {"method": "The volume that VASP's r²SCAN gave after the learned potential's quench.", "known_error": "Against 31 measured amorphous metals it was 3% high on average, and its root-mean-square error in a change was 9%.", "g_per_cm3": 7.15}, "resistivity": {"method": "Calculated by the Kubo–Greenwood formula, in r²SCAN without spin, by our plane-wave PAW DFT code, at 500 eV on a shifted 3×3×3 mesh. The formula's delta function is broadened to a half-width of 0.1 eV at 1/e of its height. The conductivity is averaged over the axes. The structure is VASP's relaxed one, with no thermal motion, so the temperature enters only by the Fermi function. Spin–orbit coupling, localisation beyond the cell, and a real sample's impurities, voids and surfaces are left out.", "known_error": "It narrowly missed our bar on 93 measured amorphous metals with under 40% of Mn, Fe and Co. It was about 10% low on average, and the root-mean-square error of the logarithm was 26% (32% among films), against 53% for one constant. By a split made afterwards, the 71 that are based on transition metals give 21% against 28%, with 83% of clearly different pairs in the right order, where our bar is 85%. All ten that measure over 300 µΩ cm came out at 0.4 to 0.7 of that. Only one of the 93 held nitrogen, and none was a boride or phosphide of an early transition metal.", "at_300_k_microohm_cm": 235.0, "at_other_broadenings_microohm_cm": {"0.05 eV": 243.0, "0.2 eV": 231.0, "0.4 eV": 227.0}, "notes_on_the_results": {"cautions": ["The ten checked alloys that were calculated at over 200 µΩ cm came out at 0.5 to 1.4 of their measured values, and mostly too low."]}}, "density_of_states": {"method": "Our sums over the same levels, in r²SCAN without spin, by our plane-wave PAW DFT code, each broadened by exp(−x²/s²) with s = 0.15 eV, and counting both spins.", "known_error": "It wasn't checked against measurements. A measured Sommerfeld coefficient is larger than the bare one, by the electrons' coupling to vibrations and spins.", "at_the_fermi_level_per_ev_and_atom": 0.54}, "run_times": ["r²SCAN ground state and Kubo–Greenwood sums in our DFT code (96 atoms): 188 s on 16 vCPUs (AMD EPYC)."]}